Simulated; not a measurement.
{"material": "amorphous AlLuO₃ on SiGe", "family": "amorphous insulators on silicon, germanium and other cubic channels", "design": {"channel": "SiGe", "host": "Lu", "guest": "Al", "share": 0.5, "nitrogen": 0}, "what": "one periodic stack of amorphous AlLuO₃ and SiGe(001), with two interfaces", "formula": "Al26Lu26Ge44O94Si44", "method": "A stack is periodic, with two abrupt interfaces on SiGe(001), and has no native oxide, interlayer, hydrogen or fixed charge. The insulator has just enough extra anions to take the electrons of the faces' cut bonds. The channel is an unstrained, ordered cell of eight atoms, and not a random alloy. The insulator was melted and quenched between the faces by the learned potential PET-MAD, with every mass set to 25 u, under restraints that keep the channel whole, its back bonds free of anions, the anions apart and the film unpolarised. Then r²SCAN relaxed it for up to about eight steps at one k-point, with the channel's inner planes held, and lined up the two sides by the potentials at their atoms. The insulator's edges are medians over 6 cells of the glass alone, which PET-MAD quenched and r²SCAN relaxed. They are from PBE0 with 1/ε∞ of exact exchange, in one snapshot of PET-MAD's zero-point and 300 K vibrations. The channel's edges are HSE06's at r²SCAN's lattice, with the valence edge raised as spin–orbit coupling raises r²SCAN's. The code is our DFT code, but for the channel's lattice and spin–orbit shift and the glass's ε∞, which are VASP's.", "check_against_measurements": {"summary": "This method failed its check, against internal photoemission from one group on 12 channels and photoemission from seven groups on silicon. Between channels, a change in the insulator's conduction edge over the channel's valence edge was 0.68 eV off (root mean square), where 0.5 was allowed and predicting no change gives 0.70. A change of insulator was 0.69 eV off for electrons, against 0.64, and 0.87 for holes, against 0.92. Without silica, both were about twice as far off as predicting no change. Against internal photoemission, the conduction edges of insulators other than silica lay 0.5 eV too low on silicon, on average, and 0.5 eV too high on germanium. Barriers for holes were 0.7 eV too high on average, and Al₂O₃'s and HfO₂'s on silicon 0.9 to 2.3 eV too high. Nine of the alloy channels weren't compared, SiGe among them. The channel's gap, which the barrier for electrons subtracts, is unchecked, as are the density, the permittivity and the bonds.", "properties": {}}, "caveats": ["The potential feels no long-range field, and it sets where the ions near the interface end up, and so the interface's dipole. Melting eight pairs again in r²SCAN moved their mean barriers by up to 0.7 eV, and the standard errors leave that out.", "A stack has a gap if r²SCAN gives it over 0.3 eV at its one k-point. The others are averaged in, and the mean is unsound if they are the majority.", "By our own rule, a cell is partly crystallised if its cations' strongest Bragg peak is over half a perfect crystal's. Glassy ones have 0.15 to 0.4 of it, and some lie between.", "The hybrid's gaps of these glasses can miss those of real films by about 2 eV either way. Silica's is 9.9 eV against a measured 8.9 (Afanas'ev and Stesmans, 2000)."], "this_stack": {"electron_barrier_ev": 2.605, "hole_barrier_ev": 2.912, "r2scan_gap_at_one_k_point_ev": 0.367}, "mean_of_all_stacks": {"electron_barrier_ev": 2.439, "hole_barrier_ev": 3.077, "percent_with_a_gap": 90.0}, "partly_crystallised": false, "strongest_bragg_peak_of_the_cations": 0.156, "mean_atom_of_the_channel_faces": {"bonds_to_insulator_anions": 1.875, "bonds_to_insulator_cations": 0.0, "bonds_along_the_face": 0.125, "share_with_under_four_bonds": 0.0}, "largest_force_left_ev_angstrom": 0.098, "quench_ps": 13.8, "structure_from_learned_potential": {"lattice_angstrom": [[11.106, 0.0, 0.0], [0.0, 11.106, 0.0], [0.0, 0.0, 32.04]], "sites_fractional": [["Si", 0.0275, 0.0186, 0.4338], ["Ge", 0.2421, 0.2405, 0.4328], ["Si", 0.0226, 0.5461, 0.4373], ["Ge", 0.2336, 0.7592, 0.4329], ["Si", 0.5366, 0.051, 0.4321], ["Ge", 0.6902, 0.2135, 0.4311], ["Si", 0.5179, 0.5069, 0.4203], ["Ge", 0.7092, 0.7268, 0.4399], ["Si", 0.1171, 0.3874, 0.3941], ["Ge", 0.3822, 0.1297, 0.3878], ["Si", 0.1165, 0.8815, 0.3862], ["Ge", 0.3738, 0.6354, 0.3896], ["Si", 0.6313, 0.3718, 0.3824], ["Ge", 0.8765, 0.1315, 0.3958], ["Si", 0.6168, 0.8816, 0.3941], ["Ge", 0.8746, 0.6381, 0.3933], ["Si", 0.0014, 0.2541, 0.3496], ["Ge", 0.2506, 0.0019, 0.3461], ["Si", 0.9991, 0.7515, 0.3461], ["Ge", 0.247, 0.5022, 0.3481], ["Si", 0.5026, 0.2511, 0.3435], ["Ge", 0.7517, 0.0007, 0.3498], ["Si", 0.5031, 0.7563, 0.3475], ["Ge", 0.7585, 0.5066, 0.3462], ["Si", 0.1223, 0.125, 0.3033], ["Ge", 0.3778, 0.375, 0.3033], ["Si", 0.1223, 0.625, 0.3033], ["Ge", 0.3778, 0.875, 0.3033], ["Si", 0.6223, 0.125, 0.3033], ["Ge", 0.8778, 0.375, 0.3033], ["Si", 0.6223, 0.625, 0.3033], ["Ge", 0.8778, 0.875, 0.3033], ["Si", 0.0027, 0.0, 0.26], ["Ge", 0.2472, 0.25, 0.26], ["Si", 0.0027, 0.5, 0.26], ["Ge", 0.2472, 0.75, 0.26], ["Si", 0.5027, 0.0, 0.26], ["Ge", 0.7472, 0.25, 0.26], ["Si", 0.5027, 0.5, 0.26], ["Ge", 0.7472, 0.75, 0.26], ["Si", 0.1223, 0.375, 0.2166], ["Ge", 0.3778, 0.125, 0.2166], ["Si", 0.1223, 0.875, 0.2166], ["Ge", 0.3778, 0.625, 0.2166], ["Si", 0.6223, 0.375, 0.2166], ["Ge", 0.8778, 0.125, 0.2166], ["Si", 0.6223, 0.875, 0.2166], ["Ge", 0.8778, 0.625, 0.2166], ["Si", 0.0027, 0.25, 0.1733], ["Ge", 0.2472, 0.0, 0.1733], ["Si", 0.0027, 0.75, 0.1733], ["Ge", 0.2472, 0.5, 0.1733], ["Si", 0.5027, 0.25, 0.1733], ["Ge", 0.7472, 0.0, 0.1733], ["Si", 0.5027, 0.75, 0.1733], ["Ge", 0.7472, 0.5, 0.1733], ["Si", 0.1223, 0.125, 0.13], ["Ge", 0.3778, 0.375, 0.13], ["Si", 0.1223, 0.625, 0.13], ["Ge", 0.3778, 0.875, 0.13], ["Si", 0.6223, 0.125, 0.13], ["Ge", 0.8778, 0.375, 0.13], ["Si", 0.6223, 0.625, 0.13], ["Ge", 0.8778, 0.875, 0.13], ["Si", 0.0019, 0.0004, 0.0849], ["Ge", 0.2497, 0.2506, 0.0871], ["Si", 0.9982, 0.5002, 0.0861], ["Ge", 0.2461, 0.7539, 0.0864], ["Si", 0.4967, 0.0023, 0.0866], ["Ge", 0.749, 0.2486, 0.0842], ["Si", 0.4995, 0.4989, 0.0868], ["Ge", 0.7493, 0.7492, 0.0868], ["Si", 0.1187, 0.3699, 0.0453], ["Ge", 0.3807, 0.1339, 0.0413], ["Si", 0.122, 0.8758, 0.041], ["Ge", 0.3728, 0.6245, 0.0452], ["Si", 0.6117, 0.37, 0.0426], ["Ge", 0.8825, 0.1232, 0.0388], ["Si", 0.6111, 0.8661, 0.0466], ["Ge", 0.8789, 0.6289, 0.0412], ["Si", 0.0284, 0.2372, 0.9968], ["Ge", 0.2354, 0.0245, 0.9984], ["Si", 0.0234, 0.7331, 0.9974], ["Ge", 0.223, 0.5181, 0.0044], ["Si", 0.5215, 0.2298, 0.9939], ["Ge", 0.717, 0.0065, 0.0039], ["Si", 0.5099, 0.7272, 0.0021], ["Ge", 0.7195, 0.5184, 0.0032], ["O", 0.3318, 0.5025, 0.8057], ["O", 0.3343, 0.5509, 0.5028], ["O", 0.6079, 0.5987, 0.4444], ["O", 0.0983, 0.2013, 0.8476], ["O", 0.4568, 0.4001, 0.4455], ["O", 0.3015, 0.2961, 0.8854], ["O", 0.9158, 0.5334, 0.8877], ["O", 0.9783, 0.3267, 0.9629], ["O", 0.6966, 0.7144, 0.9068], ["O", 0.7858, 0.2838, 0.6077], ["O", 0.3961, 0.8422, 0.6407], ["Lu", 0.295, 0.935, 0.6879], ["Lu", 0.4112, 0.9032, 0.8327], ["O", 0.5933, 0.8233, 0.6999], ["O", 0.3938, 0.3199, 0.7177], ["Lu", 0.5017, 0.22, 0.6617], ["O", 0.8536, 0.8348, 0.5586], ["Al", 0.2351, 0.3558, 0.7246], ["O", 0.3063, 0.8198, 0.8875], ["Lu", 0.7781, 0.2381, 0.5402], ["O", 0.751, 0.4715, 0.9522], ["O", 0.4725, 0.7738, 0.7824], ["O", 0.0063, 0.6146, 0.5552], ["Lu", 0.9192, 0.1404, 0.8391], ["Lu", 0.9824, 0.9556, 0.5389], ["Lu", 0.8574, 0.3522, 0.9123], ["O", 0.8924, 0.1562, 0.9042], ["Al", 0.1618, 0.1724, 0.6465], ["Lu", 0.3733, 0.1448, 0.7566], ["Lu", 0.9269, 0.9902, 0.929], ["O", 0.3134, 0.1868, 0.6292], ["O", 0.6793, 0.2511, 0.4843], ["Al", 0.5007, 0.4438, 0.7133], ["Al", 0.9289, 0.4899, 0.5311], ["O", 0.0546, 0.7176, 0.8636], ["O", 0.9234, 0.4548, 0.7424], ["O", 0.3036, 0.2462, 0.4826], ["O", 0.5184, 0.3216, 0.8256], ["O", 0.0106, 0.9584, 0.7702], ["O", 0.7011, 0.9258, 0.7669], ["Lu", 0.2, 0.3563, 0.8279], ["Al", 0.6907, 0.3143, 0.8336], ["O", 0.1192, 0.6302, 0.9832], ["O", 0.6716, 0.1466, 0.7382], ["O", 0.2129, 0.2634, 0.7693], ["O", 0.4924, 0.0435, 0.7942], ["O", 0.7397, 0.4088, 0.7876], ["Lu", 0.7835, 0.3016, 0.724], ["O", 0.4731, 0.2647, 0.949], ["Lu", 0.8839, 0.8197, 0.7544], ["O", 0.8747, 0.9067, 0.695], ["Lu", 0.438, 0.3831, 0.5094], ["O", 0.3014, 0.397, 0.5725], ["Al", 0.9696, 0.9325, 0.6507], ["Al", 0.6637, 0.5538, 0.786], ["O", 0.1842, 0.5026, 0.7345], ["O", 0.5993, 0.6214, 0.9834], ["O", 0.8238, 0.8996, 0.8815], ["Al", 0.4661, 0.4753, 0.8324], ["O", 0.153, 0.2586, 0.6919], ["O", 0.7893, 0.4301, 0.5424], ["Al", 0.0502, 0.5596, 0.8605], ["O", 0.0044, 0.8042, 0.6231], ["Lu", 0.617, 0.5389, 0.907], ["Lu", 0.33, 0.8474, 0.5774], ["Lu", 0.1861, 0.5288, 0.5443], ["O", 0.9508, 0.4972, 0.4765], ["O", 0.6487, 0.8678, 0.6135], ["Lu", 0.8871, 0.7172, 0.9015], ["Al", 0.0635, 0.2378, 0.5588], ["Al", 0.0451, 0.5497, 0.7549], ["O", 0.978, 0.9506, 0.4737], ["O", 0.4702, 0.2294, 0.5497], ["O", 0.5131, 0.3765, 0.6234], ["O", 0.1741, 0.4889, 0.8801], ["O", 0.1114, 0.0209, 0.6637], ["Al", 0.7073, 0.0114, 0.6046], ["Al", 0.1578, 0.8843, 0.7667], ["Lu", 0.6781, 0.4712, 0.5978], ["Al", 0.6452, 0.0699, 0.7856], ["O", 0.6055, 0.5564, 0.837], ["O", 0.5329, 0.9142, 0.8932], ["Al", 0.299, 0.443, 0.9089], ["Lu", 0.2678, 0.0323, 0.5048], ["O", 0.9638, 0.7964, 0.9566], ["Lu", 0.3461, 0.6325, 0.752], ["Al", 0.9086, 0.3858, 0.7944], ["O", 0.9293, 0.2335, 0.7746], ["Al", 0.6065, 0.7942, 0.7552], ["O", 0.6655, 0.3461, 0.8878], ["O", 0.2198, 0.8662, 0.8161], ["O", 0.7415, 0.9421, 0.9537], ["O", 0.4944, 0.0472, 0.4806], ["Lu", 0.6768, 0.7499, 0.5559], ["Lu", 0.4037, 0.5271, 0.6242], ["Al", 0.3975, 0.889, 0.9246], ["Lu", 0.4811, 0.2224, 0.884], ["O", 0.2476, 0.7961, 0.7308], ["Lu", 0.6999, 0.9949, 0.6979], ["O", 0.7282, 0.7592, 0.4913], ["O", 0.0281, 0.7037, 0.7593], ["O", 0.281, 0.8596, 0.4706], ["O", 0.7256, 0.6894, 0.7672], ["Al", 0.5235, 0.0857, 0.5341], ["O", 0.7109, 0.1533, 0.8256], ["O", 0.0392, 0.4827, 0.8101], ["O", 0.2029, 0.1713, 0.5521], ["O", 0.449, 0.7984, 0.9646], ["O", 0.0415, 0.2214, 0.6144], ["O", 0.5317, 0.53, 0.7574], ["O", 0.6702, 0.0691, 0.555], ["O", 0.6277, 0.1308, 0.9872], ["O", 0.8679, 0.0328, 0.6192], ["Lu", 0.2026, 0.121, 0.8963], ["Al", 0.9219, 0.7155, 0.5879], ["Lu", 0.0553, 0.1369, 0.7363], ["O", 0.1669, 0.9189, 0.5478], ["O", 0.3085, 0.6465, 0.578], ["O", 0.0475, 0.3855, 0.5426], ["O", 0.8956, 0.1852, 0.688], ["O", 0.6259, 0.3655, 0.6952], ["O", 0.1409, 0.1084, 0.4476], ["O", 0.4369, 0.4935, 0.8882], ["O", 0.1144, 0.1273, 0.9742], ["O", 0.4275, 0.0679, 0.7001], ["Al", 0.1602, 0.8368, 0.8664], ["O", 0.8646, 0.3265, 0.8442], ["Al", 0.8905, 0.1931, 0.6332], ["O", 0.29, 0.4533, 0.9617], ["O", 0.2236, 0.0259, 0.7462], ["Al", 0.3285, 0.2391, 0.5771], ["O", 0.0841, 0.962, 0.8896], ["O", 0.3997, 0.009, 0.554], ["Al", 0.4275, 0.6317, 0.5371], ["O", 0.5395, 0.5237, 0.5492], ["O", 0.6395, 0.0939, 0.6454], ["O", 0.7884, 0.63, 0.5948], ["O", 0.946, 0.1487, 0.5384], ["Al", 0.5479, 0.7856, 0.6469], ["O", 0.5566, 0.6399, 0.6254], ["O", 0.3975, 0.5484, 0.691], ["O", 0.3031, 0.001, 0.9485], ["O", 0.4832, 0.7753, 0.5418], ["O", 0.1265, 0.6419, 0.4517], ["Al", 0.6798, 0.8725, 0.9073], ["O", 0.3629, 0.0722, 0.8674]]}, "structure_after_r2scan": {"lattice_angstrom": [[11.106, 0.0, 0.0], [0.0, 11.106, 0.0], [0.0, 0.0, 32.04]], "sites_fractional": [["Si", 0.0298, 0.0143, 0.4343], ["Ge", 0.2443, 0.2343, 0.4345], ["Si", 0.0275, 0.5417, 0.4387], ["Ge", 0.2341, 0.7575, 0.4325], ["Si", 0.5372, 0.0452, 0.4332], ["Ge", 0.6838, 0.2129, 0.4333], ["Si", 0.5158, 0.5078, 0.4192], ["Ge", 0.7108, 0.7236, 0.4404], ["Si", 0.1204, 0.3836, 0.3957], ["Ge", 0.3827, 0.1261, 0.3883], ["Si", 0.1177, 0.8797, 0.3853], ["Ge", 0.3714, 0.6362, 0.388], ["Si", 0.6333, 0.3675, 0.3821], ["Ge", 0.8759, 0.131, 0.3971], ["Si", 0.6193, 0.8788, 0.3945], ["Ge", 0.8772, 0.6336, 0.3944], ["Si", 0.0008, 0.2542, 0.3509], ["Ge", 0.2508, 0.0011, 0.3461], ["Si", 0.9976, 0.7497, 0.3464], ["Ge", 0.2457, 0.4994, 0.3481], ["Si", 0.5016, 0.2498, 0.3439], ["Ge", 0.7511, 0.0006, 0.3501], ["Si", 0.5036, 0.7563, 0.3477], ["Ge", 0.758, 0.5061, 0.3472], ["Si", 0.1223, 0.125, 0.3033], ["Ge", 0.3778, 0.375, 0.3033], ["Si", 0.1223, 0.625, 0.3033], ["Ge", 0.3778, 0.875, 0.3033], ["Si", 0.6223, 0.125, 0.3033], ["Ge", 0.8778, 0.375, 0.3033], ["Si", 0.6223, 0.625, 0.3033], ["Ge", 0.8778, 0.875, 0.3033], ["Si", 0.0027, 0.0, 0.26], ["Ge", 0.2472, 0.25, 0.26], ["Si", 0.0027, 0.5, 0.26], ["Ge", 0.2472, 0.75, 0.26], ["Si", 0.5027, 0.0, 0.26], ["Ge", 0.7472, 0.25, 0.26], ["Si", 0.5027, 0.5, 0.26], ["Ge", 0.7472, 0.75, 0.26], ["Si", 0.1223, 0.375, 0.2166], ["Ge", 0.3778, 0.125, 0.2166], ["Si", 0.1223, 0.875, 0.2166], ["Ge", 0.3778, 0.625, 0.2166], ["Si", 0.6223, 0.375, 0.2166], ["Ge", 0.8778, 0.125, 0.2166], ["Si", 0.6223, 0.875, 0.2166], ["Ge", 0.8778, 0.625, 0.2166], ["Si", 0.0027, 0.25, 0.1733], ["Ge", 0.2472, 0.0, 0.1733], ["Si", 0.0027, 0.75, 0.1733], ["Ge", 0.2472, 0.5, 0.1733], ["Si", 0.5027, 0.25, 0.1733], ["Ge", 0.7472, 0.0, 0.1733], ["Si", 0.5027, 0.75, 0.1733], ["Ge", 0.7472, 0.5, 0.1733], ["Si", 0.1223, 0.125, 0.13], ["Ge", 0.3778, 0.375, 0.13], ["Si", 0.1223, 0.625, 0.13], ["Ge", 0.3778, 0.875, 0.13], ["Si", 0.6223, 0.125, 0.13], ["Ge", 0.8778, 0.375, 0.13], ["Si", 0.6223, 0.625, 0.13], ["Ge", 0.8778, 0.875, 0.13], ["Si", 0.0022, 0.9995, 0.0853], ["Ge", 0.2511, 0.2494, 0.0877], ["Si", 0.0002, 0.4974, 0.0863], ["Ge", 0.2477, 0.7519, 0.0873], ["Si", 0.4981, 0.0005, 0.0872], ["Ge", 0.7509, 0.2463, 0.0846], ["Si", 0.5013, 0.4969, 0.0874], ["Ge", 0.7514, 0.747, 0.0875], ["Si", 0.122, 0.3672, 0.0451], ["Ge", 0.3816, 0.1318, 0.0422], ["Si", 0.1231, 0.8734, 0.0421], ["Ge", 0.3747, 0.6221, 0.0462], ["Si", 0.6152, 0.3681, 0.0434], ["Ge", 0.8833, 0.1206, 0.0381], ["Si", 0.6132, 0.8633, 0.0477], ["Ge", 0.8793, 0.6247, 0.0417], ["Si", 0.0324, 0.233, 0.9972], ["Ge", 0.2384, 0.0188, 0.0004], ["Si", 0.0259, 0.728, 0.0001], ["Ge", 0.2289, 0.5141, 0.0046], ["Si", 0.5244, 0.2275, 0.9962], ["Ge", 0.7178, 0.0007, 0.0047], ["Si", 0.5136, 0.7238, 0.0038], ["Ge", 0.723, 0.5128, 0.0033], ["O", 0.33, 0.4874, 0.8065], ["O", 0.3436, 0.5124, 0.5079], ["O", 0.6068, 0.597, 0.4433], ["O", 0.1031, 0.1837, 0.8483], ["O", 0.4555, 0.3967, 0.4419], ["O", 0.2973, 0.285, 0.8887], ["O", 0.917, 0.5202, 0.8865], ["O", 0.9861, 0.3202, 0.962], ["O", 0.6985, 0.7003, 0.9091], ["O", 0.7908, 0.2634, 0.6069], ["O", 0.4001, 0.8246, 0.6408], ["Lu", 0.303, 0.9221, 0.6883], ["Lu", 0.4169, 0.8899, 0.8348], ["O", 0.5954, 0.8054, 0.6999], ["O", 0.3963, 0.3055, 0.7183], ["Lu", 0.5069, 0.2046, 0.6633], ["O", 0.862, 0.8138, 0.5595], ["Al", 0.237, 0.3399, 0.7251], ["O", 0.3062, 0.8102, 0.8901], ["Lu", 0.7835, 0.2238, 0.5402], ["O", 0.7533, 0.4623, 0.9526], ["O", 0.475, 0.7577, 0.7833], ["O", 0.0157, 0.5936, 0.5592], ["Lu", 0.9252, 0.1186, 0.8402], ["Lu", 0.9865, 0.9371, 0.5379], ["Lu", 0.8603, 0.3393, 0.912], ["O", 0.8954, 0.143, 0.906], ["Al", 0.1656, 0.1535, 0.6474], ["Lu", 0.3802, 0.1324, 0.7582], ["Lu", 0.9282, 0.9773, 0.9305], ["O", 0.3193, 0.159, 0.6314], ["O", 0.6586, 0.2545, 0.487], ["Al", 0.5054, 0.4263, 0.7182], ["Al", 0.937, 0.4749, 0.5326], ["O", 0.0556, 0.7063, 0.8642], ["O", 0.9286, 0.4278, 0.7421], ["O", 0.3155, 0.2336, 0.4828], ["O", 0.5248, 0.3032, 0.8245], ["O", 0.0171, 0.9424, 0.7715], ["O", 0.7022, 0.9071, 0.7681], ["Lu", 0.2004, 0.3413, 0.829], ["Al", 0.6958, 0.2933, 0.8341], ["O", 0.1231, 0.627, 0.986], ["O", 0.6762, 0.1291, 0.7395], ["O", 0.2154, 0.2504, 0.7702], ["O", 0.4963, 0.028, 0.7961], ["O", 0.7459, 0.39, 0.7886], ["Lu", 0.789, 0.2836, 0.7246], ["O", 0.4777, 0.266, 0.9515], ["Lu", 0.888, 0.8052, 0.755], ["O", 0.8774, 0.8939, 0.6961], ["Lu", 0.4689, 0.357, 0.5056], ["O", 0.2886, 0.3809, 0.5888], ["Al", 0.973, 0.9146, 0.6519], ["Al", 0.6735, 0.536, 0.7874], ["O", 0.1867, 0.4877, 0.7336], ["O", 0.6031, 0.6174, 0.9864], ["O", 0.8272, 0.8845, 0.8832], ["Al", 0.475, 0.4598, 0.8266], ["O", 0.1575, 0.2424, 0.6921], ["O", 0.7972, 0.4138, 0.5427], ["Al", 0.0511, 0.5483, 0.8593], ["O", 0.0077, 0.7825, 0.6268], ["Lu", 0.6181, 0.523, 0.9057], ["Lu", 0.3344, 0.8251, 0.5766], ["Lu", 0.1945, 0.5006, 0.5496], ["O", 0.9575, 0.4945, 0.4785], ["O", 0.6524, 0.8521, 0.6135], ["Lu", 0.8891, 0.7015, 0.9038], ["Al", 0.0679, 0.219, 0.5595], ["Al", 0.045, 0.5279, 0.7539], ["O", 0.9798, 0.9393, 0.4726], ["O", 0.4682, 0.214, 0.5522], ["O", 0.5177, 0.3614, 0.6252], ["O", 0.1749, 0.4799, 0.8798], ["O", 0.1142, 0.0035, 0.665], ["Al", 0.7115, 0.9963, 0.605], ["Al", 0.1672, 0.8792, 0.7682], ["Lu", 0.6826, 0.4538, 0.5985], ["Al", 0.6491, 0.0522, 0.7867], ["O", 0.6156, 0.5415, 0.8382], ["O", 0.5355, 0.8973, 0.8941], ["Al", 0.3013, 0.4367, 0.908], ["Lu", 0.2749, 0.0236, 0.5062], ["O", 0.9643, 0.7861, 0.9588], ["Lu", 0.3434, 0.6196, 0.7541], ["Al", 0.9132, 0.3643, 0.7951], ["O", 0.9326, 0.2113, 0.7758], ["Al", 0.6083, 0.7774, 0.7553], ["O", 0.6691, 0.3294, 0.8881], ["O", 0.2255, 0.8562, 0.8178], ["O", 0.7409, 0.9339, 0.9547], ["O", 0.4976, 0.0392, 0.4819], ["Lu", 0.6823, 0.7316, 0.5569], ["Lu", 0.4047, 0.5099, 0.6294], ["Al", 0.3996, 0.882, 0.9258], ["Lu", 0.4807, 0.2223, 0.8859], ["O", 0.2491, 0.785, 0.7323], ["Lu", 0.6995, 0.9782, 0.6984], ["O", 0.7306, 0.7534, 0.4918], ["O", 0.0204, 0.6789, 0.7595], ["O", 0.286, 0.8553, 0.4698], ["O", 0.7264, 0.6704, 0.7658], ["Al", 0.526, 0.0713, 0.5362], ["O", 0.7183, 0.1325, 0.8267], ["O", 0.0411, 0.4647, 0.8101], ["O", 0.2111, 0.161, 0.5531], ["O", 0.4511, 0.794, 0.9666], ["O", 0.0458, 0.201, 0.6147], ["O", 0.5311, 0.5003, 0.7659], ["O", 0.6743, 0.0559, 0.5554], ["O", 0.6256, 0.1238, 0.9894], ["O", 0.8718, 0.0141, 0.6199], ["Lu", 0.2059, 0.1082, 0.8979], ["Al", 0.9288, 0.6964, 0.5901], ["Lu", 0.0575, 0.1212, 0.7361], ["O", 0.1712, 0.9061, 0.5477], ["O", 0.3184, 0.625, 0.5803], ["O", 0.051, 0.365, 0.5422], ["O", 0.9016, 0.1696, 0.688], ["O", 0.6297, 0.3515, 0.6984], ["O", 0.1417, 0.1036, 0.4491], ["O", 0.4417, 0.4699, 0.8849], ["O", 0.1206, 0.1229, 0.9765], ["O", 0.4389, 0.051, 0.7027], ["Al", 0.1616, 0.8253, 0.8676], ["O", 0.8695, 0.3071, 0.8449], ["Al", 0.8949, 0.174, 0.6333], ["O", 0.3001, 0.4636, 0.9603], ["O", 0.2303, 0.0159, 0.7468], ["Al", 0.3309, 0.2287, 0.5814], ["O", 0.0847, 0.9498, 0.8907], ["O", 0.4071, 0.9863, 0.554], ["Al", 0.436, 0.6026, 0.5398], ["O", 0.5537, 0.499, 0.5484], ["O", 0.6442, 0.0791, 0.6458], ["O", 0.794, 0.6121, 0.5961], ["O", 0.9503, 0.131, 0.5385], ["Al", 0.5517, 0.7681, 0.6467], ["O", 0.5606, 0.6223, 0.6252], ["O", 0.4119, 0.5392, 0.6962], ["O", 0.3055, 0.9929, 0.9508], ["O", 0.4878, 0.7484, 0.542], ["O", 0.1305, 0.6404, 0.451], ["Al", 0.6825, 0.8583, 0.9084], ["O", 0.3703, 0.0616, 0.8708]]}, "definitions": "The barrier for holes is the channel's valence edge less the insulator's, and that for electrons is the insulator's conduction edge less the channel's. By our own rule, the glass's valence edge passes over one filled level for every 20 anions, which in oxides usually puts it 0.2 to 0.7 eV under the highest, and with nitrogen can put it further. Its conduction edge passes over up to as many empty levels that are spread over fewer than ten atoms.", "run_times": ["r²SCAN and HSE06 on the channel's crystal in our DFT code (8 atoms): 40 s on 16 vCPUs (AMD EPYC).", "melt, quench and vibrations of the glass with PET-MAD, 6 runs (110 atoms): 2,992 to 3,443 s each on 4 vCPUs (AMD EPYC).", "r²SCAN relaxation of the glass in our DFT code, 6 runs (110 atoms): 153 to 963 s each on 16 vCPUs (AMD EPYC, Intel Xeon).", "levels of the glass in our DFT code, once with HSE06 and twice with dielectric-dependent PBE0, 6 runs (110 atoms): 305 to 1,086 s each on 16 vCPUs (AMD EPYC, Intel Xeon).", "melt and quench of the insulator on the channel with PET-MAD, 10 runs (234 atoms): 744 to 1,373 s each on 16 vCPUs (AMD EPYC, Intel Xeon).", "r²SCAN relaxation of the stack in our DFT code, 10 runs (234 atoms): 183 to 507 s each on 16 vCPUs (AMD EPYC, Intel Xeon)."]}